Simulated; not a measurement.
{"material": "I4/mmm MoSi₂(001) on P-6m2 TaN(10-10)", "family": "joints between two conductors", "design": {"substrate": "TaN P-6m2", "film": "MoSi2", "fit": 1}, "method": "One abrupt interface between two stoichiometric slabs in vacuum, at 0 K, with the film strained to the substrate. Indices are on the axes of each space group's standard setting. Each crystal was relaxed beforehand in r²SCAN+rVV10 in VASP. The learned potential PET-MAD ranked its faces and endings, and with D3 chose the arrangement, and but for magnetic metals and some other magnets set the film's thinning and inner displacements and each slab's far face, which DFT holds as they are. r²SCAN+rVV10 in our DFT code (PAW, 480 eV, dipole correction) relaxed up to 6 Å on each side of the interface, and the same atoms of each slab alone, for up to three pairs of endings. The values are those of the pair with the highest work of separation less the cost of its two cuts, which is the potential's less what the bare slabs gain in DFT.", "check_against_measurements": {"summary": "The works were compared with published values for 30 pairs. The 6 pairs of solid elements, whose values rest on estimated surface energies, were 0.27 J/m² off (root mean square), but the 24 of a metal on a carbide, nitride or boride, mostly measured as liquid drops and then raised by 28% (the median by which the solid metals' calculated surface energies exceed their liquids' measured surface tensions), were 1.3 J/m² too high on average, and their differences hardly beat predicting none (1.15 against 1.26 J/m²). The work functions of 41 faces, nearly all of elements, were 0.31 eV off, and 0.11 eV too low on average. Works between other compounds, and the distance, are unchecked. About a fifth of the library was added after this comparison: most of its magnets, ordered alloys and semimetals, every crystal of over 24 atoms, and those with Pr, Nd or a noble gas.", "properties": {"work of separation": {"bar": "missed, with an error in a change of 1.18 J/m², against a bar of 0.45 and 1.44 for predicting no change", "least_change_taken_as_resolved": "1.45 J/m²"}, "contact potential": {"bar": "missed, with an error in a change of 0.41 eV, against a bar of 0.30 and 0.82 for predicting no change", "least_change_taken_as_resolved": "0.45 eV"}}}, "warnings": ["Nothing tests how far the two crystals would react in time, or whether this interface could be grown. Other faces, endings or oxygen contents can give very different values."], "substrate": {"formula": "TaN", "space_group": "P-6m2", "lattice_lengths_A": [2.931, 2.931, 2.881], "face": "(10-10)", "cells_in_the_ending": 1, "outer_planes_before_relaxing": "N, Ta at 0.8 Å, N at 2.5 Å", "on_the_relaxed_bare_face": "each element's outermost atom lies at a depth of 0.0 Å for N and 0.6 Å for Ta", "bare_work_function_eV": 5.44}, "film": {"formula": "MoSi2", "space_group": "I4/mmm", "lattice_lengths_A": [3.198, 3.198, 7.817], "face": "(001)", "cells_in_the_ending": 1, "outer_planes_before_relaxing": "Si, Mo at 1.3 Å, Si at 2.6 Å", "on_the_relaxed_bare_face": "each element's outermost atom lies at a depth of 0.0 Å for Si and 1.2 Å for Mo", "note": "The lattice lengths are the unstrained crystal's, and the bare levels the strained film's.", "bare_work_function_eV": 4.61}, "fit": "4 cells of MoSi₂(001) on 5 of TaN(10-10), with [010] along [1-21-6], in 42.2 Å² and 86 atoms; the film is strained by +2.5% and +0.7% in the plane and −0.2% along its normal", "values": {"work_of_separation_J_per_m2": 1.97, "shortest_distance_across_A": 1.86, "contact_potential_eV": -0.83}, "standard_errors": {}, "definitions": {"work_of_separation_J_per_m2": "The energy to part the interface into two relaxed slabs, with the film still strained.", "shortest_distance_across_A": "The shortest distance between an atom of the substrate and one of the film.", "contact_potential_eV": "The film's work function less the substrate's, on the bare faces that join."}, "search": ["the learned potential PET-MAD, with D3's dispersion, relaxed 32 placings, and has a work of separation of 1.83 J/m² for this one", "TaN ends, before relaxing and in one cell of its face, in N, Ta at 0.8 Å, N at 2.5 Å", "MoSi₂ ends, before relaxing and in one cell of its face, in Si, Mo at 1.3 Å, Si at 2.6 Å"], "other_endings": [], "bonding": "shortest distance across 1.86 Å (Si–N, the film's atom first); contacts within 1.17 times their covalent radii and 0.7 Å of both atoms' shortest: Si–N 9.5 per nm² at 1.86–1.88 Å, Mo–Ta 2.4 per nm² at 3.78 Å", "structure": {"cell_A": [[-5.762, 2.93, 0.0], [-2.881, -5.861, 0.0], [0.0, 0.0, 35.84]], "symbols": "Ta N Ta N Ta N Ta N Ta N Ta N Ta N Ta N Ta N Ta N Ta N Ta N Ta N Ta N Ta N Ta N Ta N Ta N Ta N Ta N Ta N Ta N Ta N Ta N Ta N Si Mo Si Si Mo Si Si Mo Si Si Mo Si Si Mo Si Si Mo Si Si Mo Si Si Mo Si Si Mo Si Si Mo Si Si Mo Si Si Mo Si", "substrate_atoms": 50, "positions_from_the_learned_potential_A": [[-5.76, 0.0, 6.52], [-4.32, -1.46, 7.35], [-5.76, -1.46, 9.04], [-4.32, -2.93, 9.89], [-5.76, -0.0, 11.57], [-4.32, -1.47, 12.42], [-5.76, -1.46, 14.12], [-4.33, -2.93, 14.93], [-5.77, -2.96, 16.65], [-4.39, -1.53, 17.42], [-2.88, -5.86, 6.52], [-4.32, 1.47, 7.35], [-5.76, 1.47, 9.04], [-4.32, -0.0, 9.89], [-5.76, 2.93, 11.57], [-4.32, 1.47, 12.42], [-5.76, 1.46, 14.12], [-4.33, -0.01, 14.96], [-5.76, 0.0, 16.7], [-4.26, 1.4, 17.41], [-2.88, 0.0, 6.52], [-1.44, -1.46, 7.35], [-2.88, -1.46, 9.04], [-1.44, -2.93, 9.89], [-2.88, -0.0, 11.57], [-1.44, -1.47, 12.42], [-2.88, -1.46, 14.11], [-1.44, -2.92, 14.96], [-2.91, -2.92, 16.65], [-1.37, -1.4, 17.42], [-5.76, -2.93, 6.52], [-4.32, -4.39, 7.35], [-5.76, -4.4, 9.04], [-1.44, -0.0, 9.89], [-5.76, -2.93, 11.57], [-4.32, -4.4, 12.42], [-2.88, 1.46, 14.11], [-1.43, -0.0, 14.93], [-2.85, -0.0, 16.65], [-4.32, -4.4, 17.34], [-2.88, -2.93, 6.52], [-7.2, -1.46, 7.35], [-2.88, -4.4, 9.04], [-7.2, -2.93, 9.89], [-2.88, -2.93, 11.57], [-7.2, -1.47, 12.42], [-2.88, -4.39, 14.11], [-7.2, -2.93, 14.95], [-2.88, -5.83, 16.65], [-7.27, -1.4, 17.41], [-0.72, -0.72, 29.32], [-5.76, 0.01, 28.1], [-0.72, -0.72, 26.84], [-4.33, -4.38, 25.55], [-0.73, -0.72, 24.28], [-5.77, 0.02, 23.01], [-0.72, -0.68, 21.7], [-5.77, 0.01, 20.49], [-0.85, -0.98, 19.16], [-3.6, 0.75, 29.32], [-2.88, -1.45, 28.1], [-3.6, 0.75, 26.84], [-7.21, -2.92, 25.55], [-3.61, 0.75, 24.28], [-2.89, -1.45, 23.0], [-3.57, 0.73, 21.7], [-2.89, -1.45, 20.5], [-3.86, 0.9, 19.15], [-2.16, -3.65, 29.32], [-7.21, -2.92, 28.1], [-2.16, -3.65, 26.84], [-2.89, -1.45, 25.55], [-2.17, -3.65, 24.28], [-7.21, -2.92, 22.99], [-2.2, -3.64, 21.7], [-7.21, -2.92, 20.49], [-1.92, -3.81, 19.15], [-5.04, -2.18, 29.32], [-4.32, -4.38, 28.1], [-5.04, -2.18, 26.84], [-5.77, 0.02, 25.55], [-5.05, -2.18, 24.28], [-4.33, -4.38, 22.98], [-5.05, -2.23, 21.71], [-4.33, -4.38, 20.36], [-4.92, -1.93, 19.16]], "relaxed_positions_A": [[-5.76, 0.0, 6.52], [-4.32, -1.46, 7.35], [-5.76, -1.46, 9.04], [-4.32, -2.93, 9.89], [-5.76, 0.0, 11.57], [-4.32, -1.47, 12.42], [-5.76, -1.46, 14.12], [-4.33, -2.92, 14.94], [-5.77, -2.96, 16.65], [-4.4, -1.54, 17.4], [-2.88, -5.86, 6.52], [-4.32, 1.47, 7.35], [-5.76, 1.47, 9.04], [-4.32, -0.0, 9.89], [-5.76, 2.93, 11.57], [-4.32, 1.47, 12.42], [-5.76, 1.46, 14.12], [-4.33, -0.01, 14.97], [-5.76, 0.0, 16.69], [-4.25, 1.38, 17.4], [-2.88, 0.0, 6.52], [-1.44, -1.46, 7.35], [-2.88, -1.46, 9.04], [-1.44, -2.93, 9.89], [-2.88, 0.0, 11.57], [-1.44, -1.47, 12.42], [-2.88, -1.46, 14.11], [-1.44, -2.92, 14.97], [-2.91, -2.92, 16.64], [-1.36, -1.39, 17.4], [-5.76, -2.93, 6.52], [-4.32, -4.39, 7.35], [-5.76, -4.4, 9.04], [-1.44, -0.0, 9.89], [-5.76, -2.93, 11.57], [-4.32, -4.4, 12.42], [-2.88, 1.46, 14.11], [-1.43, -0.0, 14.94], [-2.85, -0.01, 16.64], [-4.32, -4.39, 17.29], [-2.88, -2.93, 6.52], [-7.2, -1.46, 7.35], [-2.88, -4.4, 9.04], [-7.2, -2.93, 9.89], [-2.88, -2.93, 11.57], [-7.2, -1.47, 12.42], [-2.88, -4.39, 14.11], [-7.2, -2.93, 14.97], [-2.87, -5.82, 16.65], [-7.28, -1.38, 17.4], [-0.72, -0.72, 29.3], [-5.76, 0.01, 28.09], [-0.72, -0.72, 26.83], [-4.32, -4.39, 25.53], [-0.72, -0.72, 24.27], [-5.76, 0.01, 23.01], [-0.71, -0.67, 21.67], [-5.76, 0.01, 20.47], [-0.81, -1.0, 19.14], [-3.6, 0.74, 29.3], [-2.88, -1.46, 28.09], [-3.6, 0.74, 26.83], [-7.2, -2.92, 25.53], [-3.6, 0.74, 24.27], [-2.88, -1.46, 22.98], [-3.55, 0.71, 21.68], [-2.88, -1.46, 20.41], [-3.83, 0.82, 19.15], [-2.16, -3.66, 29.3], [-7.2, -2.92, 28.09], [-2.16, -3.65, 26.83], [-2.88, -1.46, 25.53], [-2.16, -3.66, 24.27], [-7.2, -2.92, 22.98], [-2.21, -3.63, 21.68], [-7.21, -2.92, 20.38], [-1.94, -3.74, 19.14], [-5.04, -2.19, 29.3], [-4.32, -4.39, 28.09], [-5.04, -2.19, 26.83], [-5.76, 0.01, 25.53], [-5.04, -2.19, 24.27], [-4.32, -4.39, 22.97], [-5.06, -2.25, 21.67], [-4.32, -4.39, 20.33], [-4.95, -1.93, 19.14]], "largest_force_eV_per_A": 0.048}, "run_times": ["structure search with the learned potential PET-MAD and D3 (86 atoms): 152 s on 16 vCPUs (AMD EPYC).", "r²SCAN+rVV10 relaxation of a slab in our DFT code, 3 runs (36 to 86 atoms): 86 to 263 s each on 16 vCPUs (Intel Xeon).", "r²SCAN+rVV10 single point of a slab in our DFT code, 3 runs (36 to 86 atoms): 60 to 248 s each on 16 vCPUs (Intel Xeon)."]}